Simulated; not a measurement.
{"series": "N on O's site in different crystals, at a charge of 0, as a scatterer of heat", "what_changes": "the host, in order of its own conductivity", "about": "These values are gathered from the members' own records, and the series may have further members that aren't given here. A pair of members is compared in the methods that have both. The methods disagree on it if two put it in opposite orders, each by more than any stated margin, and it's otherwise too close to tell if one is within that margin. Signs are counted likewise. A percentage is null where the mean size is within the margin. Agreement between methods doesn't show that they're right.", "quantities": [{"quantity": "the thermal resistivity that 1e20 defects per cm³ add at 300 K, in m K/kW", "methods_and_checks": ["Each value is from VASP's force constants in that method, our T-matrix for one defect, and phono3py's Boltzmann equation, with our own sum over the three lowest branches. HSE06 and PBEsol take part of their force constants from r²SCAN, so the three aren't independent. Scattering by free carriers is left out, and for dopants that give them the measured added resistivity is typically four times r²SCAN's. For other impurities r²SCAN's is typically off by a factor of 1.6, either way. Both missed our pass mark of 1.5. Defects nearly always lower the conductivity, so the tally of signs says little here."], "members": [{"member": "In2O3", "r²SCAN": 4.76, "HSE06": 4.07, "PBEsol": 6.5}, {"member": "β-Ga2O3", "note": "It's at 4i (0.4963, 0, 0.7561).", "r²SCAN": 1.09, "HSE06": 0.989, "PBEsol": 1.59}, {"member": "ordered InGaZnO4", "note": "It's at 3a (0, 0, 0.0973).", "r²SCAN": 0.781, "HSE06": 0.619, "PBEsol": 1.6}, {"member": "Al2O3", "r²SCAN": 0.746, "HSE06": 0.734, "PBEsol": 0.891}, {"member": "ZnO", "r²SCAN": 3.43, "HSE06": 9.38, "PBEsol": 2.81}, {"member": "SnO2", "r²SCAN": 0.713, "HSE06": 0.63, "PBEsol": 1.16}, {"member": "MgO", "r²SCAN": 4.41, "HSE06": 3.89}, {"member": "rutile GeO2", "r²SCAN": 0.496, "HSE06": 0.467, "PBEsol": 0.786}, {"member": "BeO", "r²SCAN": 2.12, "HSE06": 1.97, "PBEsol": 2.67}], "agreement": {"all methods": {"on_each_member's_sign": {"agree": 9, "disagree": 0}, "on_each_pair's_order": {"agree": 30, "disagree": 6}}, "HSE06 against r²SCAN": {"on_each_member's_sign": {"agree": 9, "disagree": 0}, "on_each_pair's_order": {"agree": 32, "disagree": 4}, "mean_difference": 0.467, "mean_absolute_difference_as_percent_of_the_mean_size": 41.5, "mean_absolute_difference_in_changes_between_members_as_percent_of_their_mean_size": 81.5}, "PBEsol against r²SCAN": {"on_each_member's_sign": {"agree": 8, "disagree": 0}, "on_each_pair's_order": {"agree": 26, "disagree": 2}, "mean_difference": 0.484, "mean_absolute_difference_as_percent_of_the_mean_size": 36.2, "mean_absolute_difference_in_changes_between_members_as_percent_of_their_mean_size": 43.3}}}, {"quantity": "the fall in the conductivity, as a mean over directions, at 300 K with 1e20 defects per cm³, in per cent", "methods_and_checks": ["Each value is from VASP's force constants in that method, our T-matrix for one defect, and phono3py's Boltzmann equation, with our own sum over the three lowest branches. HSE06 and PBEsol take part of their force constants from r²SCAN, so the three aren't independent. Scattering by free carriers is left out, and for dopants that give them the measured added resistivity is typically four times r²SCAN's. For other impurities r²SCAN's is typically off by a factor of 1.6, either way. Both missed our pass mark of 1.5. Defects nearly always lower the conductivity, so the tally of signs says little here."], "members": [{"member": "In2O3", "r²SCAN": 5.8, "HSE06": 4.8, "PBEsol": 7.3}, {"member": "β-Ga2O3", "note": "It's at 4i (0.4963, 0, 0.7561).", "r²SCAN": 2.0, "HSE06": 1.6, "PBEsol": 2.7}, {"member": "ordered InGaZnO4", "note": "It's at 3a (0, 0, 0.0973).", "r²SCAN": 1.9, "HSE06": 1.6, "PBEsol": 3.6}, {"member": "Al2O3", "r²SCAN": 2.8, "HSE06": 2.6, "PBEsol": 3.1}, {"member": "ZnO", "r²SCAN": 13.5, "HSE06": 32.6, "PBEsol": 11.0}, {"member": "SnO2", "r²SCAN": 3.3, "HSE06": 2.9, "PBEsol": 4.3}, {"member": "MgO", "r²SCAN": 18.2, "HSE06": 16.6}, {"member": "rutile GeO2", "r²SCAN": 2.6, "HSE06": 2.4, "PBEsol": 3.4}, {"member": "BeO", "r²SCAN": 42.4, "HSE06": 42.6, "PBEsol": 49.4}], "agreement": {"margin": 1.0, "all methods": {"on_each_member's_sign": {"agree": 9, "disagree": 0}, "on_each_pair's_order": {"agree": 26, "disagree": 1, "too_close_to_tell": 9}}, "HSE06 against r²SCAN": {"on_each_member's_sign": {"agree": 9, "disagree": 0}, "on_each_pair's_order": {"agree": 27, "disagree": 1, "too_close_to_tell": 8}, "mean_difference": 1.69, "mean_absolute_difference_as_percent_of_the_mean_size": 25.3, "mean_absolute_difference_in_changes_between_members_as_percent_of_their_mean_size": 37.0}, "PBEsol against r²SCAN": {"on_each_member's_sign": {"agree": 8, "disagree": 0}, "on_each_pair's_order": {"agree": 19, "disagree": 0, "too_close_to_tell": 9}, "mean_difference": 1.31, "mean_absolute_difference_as_percent_of_the_mean_size": 20.9, "mean_absolute_difference_in_changes_between_members_as_percent_of_their_mean_size": 21.7}}}, {"quantity": "the guest's mean stiffness against being moved alone, as a change in per cent from that of the atom that it replaces", "methods_and_checks": ["Each value is from VASP's force constants in that method, our T-matrix for one defect, and phono3py's Boltzmann equation, with our own sum over the three lowest branches. HSE06 and PBEsol take part of their force constants from r²SCAN, so the three aren't independent. Scattering by free carriers is left out, and for dopants that give them the measured added resistivity is typically four times r²SCAN's. For other impurities r²SCAN's is typically off by a factor of 1.6, either way. Both missed our pass mark of 1.5."], "members": [{"member": "In2O3", "r²SCAN": -2.0, "HSE06": -1.0, "PBEsol": -1.0}, {"member": "β-Ga2O3", "note": "It's at 4i (0.4963, 0, 0.7561).", "r²SCAN": 4.0, "HSE06": 5.0, "PBEsol": 7.0}, {"member": "ordered InGaZnO4", "note": "It's at 3a (0, 0, 0.0973).", "r²SCAN": 9.0, "HSE06": 10.0, "PBEsol": 10.0}, {"member": "Al2O3", "r²SCAN": -4.0, "HSE06": -4.0, "PBEsol": -3.0}, {"member": "ZnO", "r²SCAN": -3.0, "HSE06": -22.0, "PBEsol": 13.0}, {"member": "SnO2", "r²SCAN": 6.0, "HSE06": 6.0, "PBEsol": 6.0}, {"member": "MgO", "r²SCAN": 11.0, "HSE06": 7.0}, {"member": "rutile GeO2", "r²SCAN": 9.0, "HSE06": 9.0, "PBEsol": 10.0}, {"member": "BeO", "r²SCAN": -4.0, "HSE06": -6.0, "PBEsol": -7.0}], "agreement": {"margin": 2.0, "all methods": {"on_each_member's_sign": {"agree": 7, "disagree": 1, "too_close_to_tell": 1}, "on_each_pair's_order": {"agree": 20, "disagree": 7, "too_close_to_tell": 9}}, "HSE06 against r²SCAN": {"on_each_member's_sign": {"agree": 8, "disagree": 0, "too_close_to_tell": 1}, "on_each_pair's_order": {"agree": 24, "disagree": 0, "too_close_to_tell": 12}, "mean_difference": -2.44, "mean_absolute_difference_as_percent_of_the_mean_size": 53.8, "mean_absolute_difference_in_changes_between_members_as_percent_of_their_mean_size": 77.1}, "PBEsol against r²SCAN": {"on_each_member's_sign": {"agree": 6, "disagree": 1, "too_close_to_tell": 1}, "on_each_pair's_order": {"agree": 16, "disagree": 4, "too_close_to_tell": 8}, "mean_difference": 2.5, "mean_absolute_difference_as_percent_of_the_mean_size": 63.4, "mean_absolute_difference_in_changes_between_members_as_percent_of_their_mean_size": 78.3}}}]}